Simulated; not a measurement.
{"formula": "Li10AuN3", "space_group": "P-6m2", "property": "refractive index and optical absorption", "method": {"name": "r²SCAN by independent particles, moved to HSE06's gap, without excitons, local fields, phonons or spin–orbit coupling", "program": "dft", "known_error": "In our tests on 54 crystals with direct gaps over 1.2 eV, it missed the refractive index measured below the gap by 3% on average, while Abbe numbers were about a quarter too high, and absorption near the edge was often only half the measured."}, "notes": ["If p, d or f levels of Au form a band edge, spin–orbit coupling mixes them, which can brighten a weak or forbidden transition, though not one that parity forbids.", "The remaining notes are on the crystal's structure and ground state.", "With spin–orbit coupling a gap in r²SCAN is usually too narrow, so it needn't be nearer the real one than the gap without."], "caution": "Some of these results are doubtful; see the notes after them.", "structure": {"cell": {"a": 7.305, "c": 3.822}, "sites": [["Li", "1a", 0, 0, 0], ["Li", "3j", 0.1667, 0.8333, 0], ["Li", "3j", 0.5519, 0.4481, 0], ["Li", "3k", 0.8411, 0.1589, 0.5], ["Au", "1d", "1/3", "2/3", 0.5], ["N", "3j", 0.8422, 0.1578, 0]], "relaxed_in": "r²SCAN", "starting_structure": "a calculated one, made by putting other elements into a structure from the Materials Project or the Crystallography Open Database and relaxing it with the learned potential PET-OMat"}, "values": {"refractive_index_at_long_wavelengths": 2.92, "electronic_permittivity": 8.52, "refractive_index_at_589_nm": 3.03, "refractive_index_at_589_nm_by_polarisation": {"across c": 3.2, "along c": 2.66}, "birefringence_at_long_wavelengths": 0.326, "birefringence_at_589_nm": 0.539, "abbe_number": null, "onset_of_direct_absorption_at_1_per_μm_eV": 1.09, "onset_above_band_gap_eV": 0.27, "onset_of_direct_absorption_at_10_per_μm_eV": 1.43, "direct_absorption_at_589_nm_per_μm": 21, "efficiency_of_an_ideal_solar_cell_0.5_μm_thick_by_direct_absorption_percent": 22.5}, "ground_state": {"method": "r²SCAN", "program": "dft", "energy_above_hull_meV_per_atom": 8, "magnetic_order": "none"}, "notes_on_the_results": {"notes": ["Every transition is moved up by 0.23 eV, which makes the least direct gap 0.95 eV, as in HSE06. The band gap in HSE06 is 0.82 eV, and without phonons nothing is absorbed between the two.", "The transition across r²SCAN's least direct gap, at A, is weak: its Kane energy 2|p|²/m is 0.21 eV, as a mean over polarisations (0.32 across c and 0.00 along c). That is summed over the 2 transitions within about 0.03 eV of the lowest. The first transition at that point whose mean Kane energy is 1 eV or more lies 0.20 eV higher.", "The polarisations' onsets lie close together: their spread, from where one reaches 1 per μm to where all do, is 0.03 eV.", "Up to 8 eV, the mean ε₂, smoothed by 0.1 eV, has peaks of 13 at 3.1 eV, 3.6 at 6.0 eV and 2.2 at 7.2 eV.", "Light of 589 nm lies above the direct gap, so the index there is the real part of a complex one, which we haven't tested and which can change fast with the wavelength. The mean index rises by 0.0764 from 656 to 486 nm, for an Abbe number of 26.5, which doesn't count, since the crystal absorbs at or near those wavelengths.", "Sunlight (AM1.5G) offers 53.1 mA/cm² above the band gap of 0.82 eV, of which a film 500 nm thick on a mirror, with no reflection at its front, absorbs 45.8 by direct transitions. With only the radiative loss of a perfect absorber with that gap, a film's efficiency would be 22.5%.", "Spin–orbit coupling, which is left out, narrows the least direct gap by 0.09 eV, and may move the onsets by as much.", "The onsets share the error of HSE06's gap. In our tests on 27 semiconductors to which it gave under 1 eV, HSE06 missed the measured gap by 0.2 eV on average.", "The remaining notes are on the crystal's structure and ground state.", "In r²SCAN, a gap as narrow as this crystal's is often half the real one, or less."]}, "run_times": {"this_property": ["HSE06 single point with band energies (14 atoms, 112 k-points, bands at 5 k-points): 39 s on 16 vCPUs (Intel Xeon).", "r²SCAN single point with independent-particle optics (14 atoms, 225 k-points, 72 bands, k·p interpolation between the k-points): 38 s on 4 vCPUs (Intel Xeon).", "r²SCAN single point with independent-particle optics (14 atoms, 225 k-points, 1 k-point for the optics, 19 empty bands): 12 s on 4 vCPUs (Intel Xeon).", "Together these used 14 vCPU-minutes."]}}